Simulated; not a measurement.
{"formula": "Y3In3USe8", "space_group": "R-3m", "property": "orbital make-up of the electronic states", "method": {"name": "r²SCAN+rVV10, with Löwdin's projections of the states", "program": "our DFT code", "known_error": "In our tests on 61 crystals, our DFT code and VASP agreed within 0.05 eV on a centre and 1 point on a share nine times in ten, but another choice of orbitals often changes a share by 10 to 60% of itself, and typically moves a centre by 0.1 eV, or by 0.3 for an early metal's d and 0.7 for a metal's p."}, "notes": ["Our DFT code projects the states on free atoms' orbitals, made orthogonal by Löwdin's method, and our own script averages over energy, so counts and shares are approximate.", "A shell's centre is the mean energy of the middle 80% of its filled states, over all its element's atoms, and its marks are the means around their 10% and 90% points. Its count includes its share of the bonds, so a formally empty shell has one too.", "Energies are from the valence-band top, and states are counted down to −12 eV, or −17 for Y 4d, In 5s, In 5p, U 6d and Se 4p. A shell may have gaps between its marks, so its centre is a mean and needn't be a level. Weight in a distant band can pull a mark far out, and the centre too.", "In reality the 5f states of U are much changed by spin–orbit coupling and by correlation, which are left out, so their figures are only a rough guide.", "The shares of the highest filled and the lowest empty state are means over any states that are degenerate with them. Those within 0.3 eV can differ, since a flatter band nearby can outweigh that state.", "The rest of the states lies in shells that aren't named, such as most elements' outer s, or in no orbital, as between the atoms. Most metals' empty p shells aren't projected on, so their neighbours' counts and shares take in part of that weight.", "The d shells of Y and U are wide enough to take in part of the neighbours' states, so their weight in the filled states can be too high.", "These states are calculated without spin–orbit coupling, which would split In 5p and Se 4p.", "The remaining notes are on the crystal's structure and ground state.", "A partly filled 5f shell has several states in r²SCAN, and a calculation can end in one that is up to 0.1 eV per atom above the lowest, with another gap and another ranking of the magnetic orders.", "The ground state's moments on uranium are the spins alone, without the orbital moments that spin–orbit coupling brings. The real moments on uranium, and their order, may be quite different, or they may vanish.", "r²SCAN puts the filled 5f levels of uranium too high and the empty ones too low, so the real gap may be much wider than r²SCAN's.", "r²SCAN+rVV10 can choose the wrong magnetic order, or give one to a crystal that really has none."], "caution": "The crystal's structure or ground state is in some doubt; see the notes after the results.", "values": {"filled_shells": {"Y 4d": {"electrons_per_atom": 1.8, "centre_eV": null, "lower_mark_eV": null, "upper_mark_eV": -1.6}, "In 5s": {"electrons_per_atom": 1.9, "centre_eV": -3.43, "lower_mark_eV": -5.7, "upper_mark_eV": -1.0}, "In 5p": {"electrons_per_atom": 0.9, "centre_eV": null, "lower_mark_eV": null, "upper_mark_eV": -2.6}, "U 6d": {"electrons_per_atom": 2.4, "centre_eV": null, "lower_mark_eV": null, "upper_mark_eV": -2.1}, "U 5f": {"electrons_per_atom": 2.9, "centre_eV": -1.06, "lower_mark_eV": -2.6, "upper_mark_eV": -0.5}, "Se 4p": {"electrons_per_atom": 4.6, "centre_eV": -3.01, "lower_mark_eV": -4.6, "upper_mark_eV": -1.8}}, "shares_within_0.3_eV_of_the_valence_band_top_percent": {"Se 4p": 49, "In 5s": 28, "U 5f": 15, "Y 4d": 2, "In 5p": 1, "the rest": 4}, "shares_within_0.3_eV_of_the_conduction_band_bottom_percent": {"U 5f": 76, "Se 4p": 13, "Y 4d": 7, "In 5p": 1, "the rest": 2}, "shares_of_the_highest_filled_state_percent": {"Se 4p": 49, "In 5s": 27, "U 5f": 21, "the rest": 3}, "shares_of_the_lowest_empty_state_percent": {"U 5f": 77, "Y 4d": 12, "Se 4p": 7, "In 5p": 1, "U 6d": 1, "the rest": 2}}, "structure": {"cell": {"a": 8.224, "c": 22.948}, "sites": [["Y", "9d", 0.5, 0, 0.5], ["In", "9e", 0.5, 0, 0], ["U", "3b", 0, 0, 0.5], ["Se", "6c", 0, 0, 0.2364], ["Se", "18h", 0.1655, 0.8345, 0.5696]], "relaxed_in": "r²SCAN+rVV10", "starting_structure": "a calculated one from the Alexandria database"}, "ground_state": {"method": "r²SCAN+rVV10", "program": "our DFT code", "energy_above_hull_meV_per_atom": 58, "magnetic_order": "antiferromagnetic"}, "notes_on_the_results": {"notes": ["Part of Y 4d lies far down, among the s bands, which pull its lower mark down to −11.5 eV, and can pull its centre too, which comes out at −3.83 eV, so neither is given as a value.", "Part of In 5p lies far down, among the s bands, which pull its lower mark down to −13.1 eV, and can pull its centre too, which comes out at −4.97 eV, so neither is given as a value.", "Part of U 6d lies far down, among the s bands, which pull its lower mark down to −13.1 eV, and can pull its centre too, which comes out at −4.68 eV, so neither is given as a value.", "The remaining notes are on the crystal's structure and ground state.", "A distortion to a lower symmetry strains the crystal by up to 0.3%, which is averaged out in the structure that is given.", "The ground state's band edges weren't searched for again with spin–orbit coupling, so its gap with that may be too wide."]}, "run_times": {"this_property": ["Our DFT code, r²SCAN+rVV10 single point with density of states, with its SCF unconverged (30 atoms, 48 k-points, 256-point k-mesh for the density of states, spin-polarised): 12 min on 16 vCPUs (Intel Xeon).", "Our DFT code, r²SCAN+rVV10 single point with density of states (30 atoms, 48 k-points, 256-point k-mesh for the density of states, spin-polarised): 28 min on 32 vCPUs (Intel Xeon).", "Together these used 18 vCPU-hours."]}}